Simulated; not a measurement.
{"formula": "Y3Ru4Ge13", "space_group": "Pm-3n", "property": "surface energy and work function", "of": {"face": "(1 1 0)", "termination": "half a plane of Ru2Ge, with 3 Ge at 0.94 Å beneath it as cut"}, "method": {"name": "r²SCAN on a slab", "program": "dft", "known_error": "In our r²SCAN tests, work functions were 0.2 eV too low on average and up to 0.7 (37 faces of 16 crystals), and five elements' mean surface energies within 21% of measurement; compounds' are untested."}, "notes": ["The surface stress is rough: in our test on one face of a metal, it went from 0.8 to 1.9 N/m with the mesh and the thickness.", "The cut leaves half of one plane on each side, and a face that ends in a whole plane can have very different values.", "The cut breaks 14.0 Ge–Ge (2.63 to 2.98 Å), 10.5 Y–Ge (3.18 to 3.21 Å), 7.0 Ru–Ge (2.47 Å) and 7.0 Y–Ru (3.18 Å) bonds per nm², for the two new faces together.", "The slab is bare and stoichiometric. A learned potential (PET-OMat) chose its cut and starting positions, from which r²SCAN relaxed it, with its middle held. A reconstruction may have been missed, and no other thickness was tried."], "caution": "Some of these results are doubtful; see the notes after them.", "structure": {"cell": {"a": 8.995}, "sites": [["Y", "6c", 0.25, 0, 0.5], ["Ru", "8e", 0.25, 0.25, 0.25], ["Ge", "2a", 0, 0, 0], ["Ge", "24k", 0, 0.1462, 0.297]], "relaxed_in": "r²SCAN", "starting_structure": "a calculated one from the Materials Project", "slab": {"atoms": 80, "thickness_A": 12.7, "surface_cell": {"a": 9.0, "b": 12.72, "gamma": 90.0}}}, "values": {"surface_energy_J_per_m2": 1.13, "work_function_eV": 4.09, "tensile_surface_stress_averaged_over_directions_N_per_m": 0.4, "outer_atoms_move_out_from_slab_middle_A": {"Ru": -0.22, "Ge": -1.24}}, "ground_state": {"method": "r²SCAN", "program": "dft", "energy_above_hull_meV_per_atom": 62, "magnetic_order": "none"}, "notes_on_the_results": {"notes": ["Relaxing forms new Ge–Ge bonds of 2.75 Å in place of severed ones.", "It moves Ge atoms by up to 1.3 Å, so the values are of a face that has rearranged, and may no longer end as it was cut.", "Another cut of this face gives 1.21 J/m², as the mean of its two sides."]}, "run_times": {"this_property": ["The learned potential PET-OMat, first guess at the structure, which DFT may not use (40 atoms): 9 s on 4 vCPUs (AMD EPYC).", "The learned potential PET-OMat, screening and relaxations of candidate slabs, 5 runs: from 10 s (at most 112 atoms) to 3.9 min (at most 143 atoms, 1 face) on 16 vCPUs, summing to 12 min.", "r²SCAN relaxation in a fixed cell, 6 runs (cell with vacuum): from 92 s (80 atoms, 15 k-points, 7 steps) to 40 min (120 atoms, 10 k-points, 11 steps) on 16 vCPUs, summing to 86 min.", "r²SCAN single point, 9 runs: from 85 s (40 atoms, 392 k-points) to 8.9 min (120 atoms, 21 k-points, cell with vacuum) on 16 vCPUs, summing to 36 min.", "Together these used 36 vCPU-hours.", "These runs were for 6 cuts of its faces together."]}}